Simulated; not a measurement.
{"formula": "Sr2CuFeO6", "space_group": "Fm-3m", "property": "altermagnetism and spin splitting", "method": {"name": "r²SCAN+U (U = 3 eV on Cu and 2.5 eV on Fe)", "program": "dft", "known_error": "Its classing of a given order agreed with a second analysis for all 137 antiferromagnets in our tests, so it is as sure as the calculated order and structure."}, "notes": ["These values belong to the calculated collinear order, which may well not be the real one, and another order would have others.", "The remaining notes are on the crystal's structure and ground state.", "r²SCAN+U can choose the wrong magnetic order, or give one to a crystal that really has none."], "caution": "The crystal's structure or ground state is in some doubt; see the notes after the results.", "values": {"is_altermagnet": false, "largest_spin_moment_within_a_sphere_μB": 3.07}, "structure": {"cell": {"a": 7.677}, "sites": [["Sr", "8c", 0.25, 0.25, 0.25], ["Cu", "4a", 0, 0, 0], ["Fe", "4b", 0.5, 0.5, 0.5], ["O", "24e", 0.2546, 0, 0]], "relaxed_in": "r²SCAN+U (U = 3 eV on Cu and 2.5 eV on Fe)", "starting_structure": "a calculated one from the Alexandria database"}, "ground_state": {"method": "r²SCAN+U", "program": "dft", "energy_above_hull_meV_per_atom": 93, "magnetic_order": "antiferromagnetic"}, "notes_on_the_results": {"notes": ["In the calculated order, spins are opposed in half of the Cu–Fe pairs at 3.84 Å and in half of the Cu–Cu pairs at 5.43 Å. The real crystal's pattern can be another.", "It isn't an altermagnet, since a translation takes one spin's atoms to the other's, which makes the two spins' bands the same at every k-point. None of the orders that were searched is one.", "The remaining notes are on the crystal's structure and ground state.", "The crystal's relaxation began in space group I4/m with 10 atoms in the primitive cell, and ended within 0.03 Å of the higher symmetry of space group Fm-3m.", "In its magnetic order, a distortion shifts atoms by up to 0.01 Å, which is averaged out in the structure that is given.", "The crystal comes out as a metal with its U, which suits insulators: a U favours moments, and an order of charges or orbitals that would open a gap can be missed."]}}